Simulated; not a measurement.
{"material": "amorphous SiO₂/largely crystalline HfO₂ with an oxide layer of 50% Ga and 50% Nb", "family": "dipole layers between amorphous silica and largely crystalline hafnia", "design": {"dopant": "Ga", "codopant": "Nb", "share": 50}, "added_cations_1e14_per_cm2": {"Ga": 3.63, "Nb": 3.63}, "method": "Learned potentials made this structure. NEP89 quenched the two films, and PET-MAD relaxed them, and then, with every mass set to 25 u, melted the middle of the stack at 5000 K, held it at 3200 K for 4.5 ps, cooled it to 1400 K in 9 ps and then to 100 K, and relaxed it. r²SCAN at 500 eV (PAW, Γ point, dipole correction) then relaxed it for up to 12 steps, towards 0.12 eV/Å. Atoms tagged 0 stayed where the potentials put them, and those tagged 2 moved as one body. The undoped stacks' and crystalline oxides' values were calculated beforehand in the DFT code, with the same PAW files. A threshold shift is the vacuum step of a blank, which is the same stack with a layer of HfO₂, less this stack's.", "check_against_measurements": "This method missed its check: for six elements, differences between mean shifts were 0.32 V off, where 0.25 was allowed and predicting no change gives 0.44. That supports a large change's direction, and not its size. The other quantities are unchecked. No measured shift was compared for Ga. No measured shift was compared for Nb.", "limits": "There is no silicon channel, gate metal or fixed charge, and the layer was put at the interface by hand. The potentials have no explicit long-range electrostatics. PET-MAD's energies favour large dipoles more than r²SCAN's do, so it probably exaggerates differences between layers. The slab's free faces can set its gap. The melt's height is fixed by an assumed volume for each oxide, which the added thickness mostly repeats.", "note": "This is one small glass. Its step scatters from glass to glass by 0.6 to 1.2 V, depending on the layer, so only the mean of many is a prediction. A state's shares are as the DFT code divides it among the atoms, and another division would give other shares.", "zero_of_the_shifts": "The blank only adds HfO₂ to HfO₂, which should shift nothing, yet its vacuum step lies 0.26 ± 0.05 V from that of the stack with no layer, for an unknown cause. So the zero of these shifts is unsure by about that much, and those from the blank were mostly more negative than the measured ones. This layer's mean shift is negative from the blank and positive from the stack with no layer, so the calculation doesn't show which way it moves a threshold.", "threshold_shift_of_all_cells_V": {"mean": -0.053, "standard_error": 0.07, "cells": 127, "mean_from_the_stack_with_no_layer": 0.209}, "r2SCAN": {"vacuum_step_hafnia_less_silica_eV": -1.884, "slab_gap_eV": 3.313, "highest_filled_state_shares": {"O": 0.95, "Si": 0.0, "Hf": 0.04, "Ga": 0.0, "Nb": 0.0}, "lowest_empty_state_shares": {"O": 0.32, "Si": 0.0, "Hf": 0.07, "Ga": 0.03, "Nb": 0.57}, "threshold_shift_V": 1.11, "largest_force_left_eV_per_angstrom": 0.103, "dopants": {"Ga": {"effective_coordination_number": 3.7, "oxygen_bond_angstrom": 1.843, "share_of_its_oxygens_on_Si": 0.27, "share_of_its_oxygens_on_Hf": 0.4}, "Nb": {"effective_coordination_number": 4.33, "oxygen_bond_angstrom": 1.896, "share_of_its_oxygens_on_Si": 0.17, "share_of_its_oxygens_on_Hf": 0.5}}, "Si_O_Si_bridges": 42, "oxygens_on_one_Si": 12, "O_O_bonds": 0}, "structure_from_the_learned_potentials": {"cell_angstrom": [10.5, 10.5, 29.0], "elements": "O O O O O O Si O O O O Si O Si O O O O O O Si Si O O O Si O O Si Si O O Si O O O Si Si O O O Si O Si O Si O O O O O Si Si Si O O Si Si O Si O Si O Si O O O Si O O O Si O O O Hf O O O Hf Hf Hf O O O Hf Hf O O O O O O O O O O O Hf O O Hf O Hf O Hf O O Hf Hf O O Hf O O Hf Hf Hf O O O O O Hf Hf Hf O O O O O O Hf O O O Hf Hf O O Hf Hf O O Ga O Nb Nb O O O O O O O Ga O Ga O O Nb O O Ga O O Nb O", "tags": "100011010110110101000100011010111101001101001011100110001101101100100010121122221211212212122221111112212112212121122112222121111212211211122212111111111111111111111111", "positions_angstrom": [[7.648, 5.26, 15.962], [0.661, 9.747, 8.055], [6.392, 0.08, 5.79], [7.056, 6.276, 7.68], [9.435, 1.085, 11.708], [6.609, 4.549, 9.67], [3.548, 4.322, 8.302], [1.411, 0.342, 12.623], [1.014, 5.761, 5.432], [1.841, 9.092, 10.457], [9.204, 2.164, 18.698], [2.032, 4.522, 5.731], [2.195, 6.76, 11.589], [6.604, 9.355, 9.803], [0.21, 8.219, 5.937], [8.666, 1.965, 9.29], [8.786, 9.761, 6.78], [3.477, 5.371, 9.544], [6.623, 9.384, 8.204], [3.448, 2.837, 8.949], [7.683, 5.137, 8.611], [5.485, 0.865, 11.601], [4.848, 4.446, 7.332], [6.923, 8.059, 5.854], [3.56, 4.6, 5.079], [10.369, 6.117, 9.417], [5.632, 4.066, 12.046], [0.083, 6.417, 7.843], [1.583, 10.23, 9.338], [8.781, 2.547, 7.804], [6.444, 7.856, 10.384], [3.022, 4.281, 11.89], [1.09, 7.959, 11.329], [4.246, 1.902, 11.476], [0.452, 0.403, 5.676], [1.496, 7.58, 17.646], [10.4, 6.648, 6.233], [6.131, 1.59, 6.357], [0.948, 5.061, 10.09], [9.335, 3.16, 16.247], [1.228, 3.154, 5.282], [4.244, 3.294, 12.349], [7.602, 1.926, 6.916], [0.953, 1.858, 6.243], [10.447, 7.447, 10.314], [5.069, 4.354, 5.726], [8.841, 5.694, 9.596], [5.374, 10.155, 10.533], [8.304, 3.665, 11.434], [2.431, 1.623, 6.852], [10.278, 2.245, 7.297], [0.572, 1.302, 11.672], [8.267, 1.106, 10.594], [3.51, 1.493, 8.045], [5.62, 2.829, 5.405], [5.017, 1.381, 7.511], [6.631, 7.425, 11.94], [6.964, 4.526, 11.279], [8.871, 6.285, 5.747], [2.424, 5.335, 10.803], [0.943, 1.011, 10.107], [7.275, 6.494, 6.088], [7.293, 5.973, 11.934], [8.367, 3.998, 15.266], [2.263, 4.556, 7.343], [8.531, 4.134, 7.672], [8.017, 10.053, 10.192], [10.399, 9.663, 6.609], [6.222, 5.468, 5.333], [3.064, 0.186, 8.854], [5.642, 0.437, 13.172], [7.186, 9.444, 6.669], [6.9, 0.25, 15.987], [4.032, 10.223, 23.909], [0.595, 6.675, 20.307], [9.262, 7.332, 19.627], [9.268, 2.576, 21.907], [7.528, 7.783, 23.863], [7.534, 10.225, 23.911], [5.779, 3.824, 23.491], [5.792, 5.262, 19.564], [7.531, 1.165, 22.386], [7.656, 8.5, 12.594], [3.812, 1.251, 20.278], [4.03, 2.53, 23.858], [9.219, 3.748, 19.884], [4.034, 6.41, 22.385], [9.281, 0.046, 22.097], [5.708, 7.98, 15.498], [4.029, 4.973, 23.917], [4.384, 0.549, 16.262], [2.274, 2.57, 21.906], [0.534, 4.97, 23.921], [9.276, 7.824, 21.906], [5.783, 0.047, 22.094], [2.668, 5.172, 18.507], [7.239, 2.766, 14.996], [5.484, 5.568, 17.645], [2.254, 0.074, 19.557], [7.205, 6.737, 20.192], [7.126, 3.81, 19.973], [5.784, 9.075, 23.483], [5.777, 2.573, 21.903], [5.868, 2.033, 19.638], [7.529, 4.975, 23.921], [7.352, 7.087, 16.552], [9.32, 10.464, 17.534], [0.524, 2.528, 23.862], [9.278, 3.825, 23.496], [2.363, 7.062, 19.448], [5.783, 5.294, 22.101], [0.152, 9.113, 19.329], [7.531, 6.413, 22.391], [2.174, 2.021, 18.466], [4.539, 3.68, 19.708], [2.285, 9.072, 23.484], [0.535, 6.407, 22.389], [6.083, 8.703, 19.908], [0.662, 3.93, 20.217], [2.29, 7.819, 21.899], [7.524, 2.532, 23.864], [4.038, 7.781, 23.857], [9.283, 5.298, 22.109], [9.29, 0.255, 19.577], [4.031, 1.161, 22.384], [8.256, 1.629, 16.874], [7.555, 1.138, 20.367], [4.24, 6.488, 20.263], [6.197, 8.259, 17.932], [0.54, 7.778, 23.856], [7.999, 9.119, 19.895], [2.283, 5.292, 22.099], [9.282, 9.076, 23.489], [0.564, 0.938, 20.337], [3.476, 3.238, 16.524], [0.532, 10.219, 23.914], [5.657, 1.543, 14.772], [2.473, 3.429, 19.816], [6.574, 2.177, 17.802], [2.279, 0.044, 22.095], [0.53, 1.16, 22.388], [2.28, 3.824, 23.491], [3.088, 8.91, 14.352], [5.784, 7.822, 21.899], [3.816, 5.021, 16.977], [4.36, 2.819, 13.901], [0.28, 8.92, 17.236], [2.756, 1.517, 16.639], [9.194, 4.5, 13.986], [0.343, 8.394, 12.712], [0.426, 9.106, 15.348], [1.815, 10.301, 17.54], [9.117, 7.745, 17.597], [9.015, 0.024, 14.166], [0.702, 2.855, 12.139], [5.782, 9.995, 17.2], [6.861, 1.624, 11.204], [9.661, 3.599, 12.546], [8.427, 7.822, 15.101], [5.213, 7.33, 12.779], [9.152, 8.856, 13.736], [3.274, 8.874, 19.526], [9.098, 5.457, 18.981], [1.614, 10.046, 14.21], [1.748, 1.175, 15.192], [5.599, 10.469, 18.983], [4.297, 7.516, 14.45], [3.654, 6.05, 15.406]]}, "structure_after_r2SCAN": {"cell_angstrom": [10.5, 10.5, 29.0], "elements": "O O O O O O Si O O O O Si O Si O O O O O O Si Si O O O Si O O Si Si O O Si O O O Si Si O O O Si O Si O Si O O O O O Si Si Si O O Si Si O Si O Si O Si O O O Si O O O Si O O O Hf O O O Hf Hf Hf O O O Hf Hf O O O O O O O O O O O Hf O O Hf O Hf O Hf O O Hf Hf O O Hf O O Hf Hf Hf O O O O O Hf Hf Hf O O O O O O Hf O O O Hf Hf O O Hf Hf O O Ga O Nb Nb O O O O O O O Ga O Ga O O Nb O O Ga O O Nb O", "tags": "100011010110110101000100011010111101001101001011100110001101101100100010121122221211212212122221111112212112212121122112222121111212211211122212111111111111111111111111", "positions_angstrom": [[7.668, 5.575, 15.806], [0.661, 9.747, 8.055], [6.392, 0.08, 5.79], [7.056, 6.276, 7.68], [9.41, 1.078, 11.656], [6.596, 4.548, 9.653], [3.548, 4.322, 8.302], [1.385, 0.467, 12.578], [1.014, 5.761, 5.432], [1.841, 9.116, 10.444], [9.334, 2.555, 18.653], [2.032, 4.522, 5.731], [2.212, 6.77, 11.558], [6.597, 9.349, 9.799], [0.21, 8.219, 5.937], [8.684, 1.994, 9.291], [8.786, 9.761, 6.78], [3.471, 5.375, 9.54], [6.623, 9.384, 8.204], [3.448, 2.837, 8.949], [7.683, 5.137, 8.611], [5.473, 0.872, 11.566], [4.848, 4.446, 7.332], [6.923, 8.059, 5.854], [3.56, 4.6, 5.079], [10.36, 6.129, 9.414], [5.562, 4.037, 11.989], [0.083, 6.417, 7.843], [1.578, 10.249, 9.327], [8.781, 2.547, 7.804], [6.482, 7.846, 10.378], [2.97, 4.259, 11.874], [1.111, 7.974, 11.315], [4.185, 1.856, 11.494], [0.452, 0.403, 5.676], [1.623, 7.987, 17.636], [10.4, 6.648, 6.233], [6.131, 1.59, 6.357], [0.929, 5.068, 10.089], [9.388, 3.55, 16.175], [1.228, 3.154, 5.282], [4.185, 3.271, 12.327], [7.602, 1.926, 6.916], [0.953, 1.858, 6.243], [10.454, 7.454, 10.316], [5.069, 4.354, 5.726], [8.832, 5.695, 9.612], [5.358, 10.116, 10.554], [8.225, 3.638, 11.491], [2.431, 1.623, 6.852], [10.278, 2.245, 7.297], [0.519, 1.378, 11.601], [8.235, 1.124, 10.559], [3.51, 1.493, 8.045], [5.62, 2.829, 5.405], [5.017, 1.381, 7.511], [6.702, 7.458, 11.94], [6.904, 4.516, 11.264], [8.871, 6.285, 5.747], [2.41, 5.337, 10.789], [0.925, 1.045, 10.056], [7.275, 6.494, 6.088], [7.217, 5.95, 11.955], [8.426, 4.325, 15.132], [2.263, 4.556, 7.343], [8.531, 4.134, 7.672], [7.996, 10.065, 10.184], [10.399, 9.663, 6.609], [6.222, 5.468, 5.333], [3.064, 0.186, 8.854], [5.762, 0.525, 13.145], [7.186, 9.444, 6.669], [7.028, 0.596, 16.012], [4.183, 10.611, 23.86], [0.733, 7.066, 20.262], [9.401, 7.72, 19.581], [9.42, 2.964, 21.858], [7.68, 8.171, 23.814], [7.685, 10.614, 23.862], [5.931, 4.212, 23.442], [5.939, 5.642, 19.544], [7.682, 1.554, 22.337], [7.8, 8.48, 12.542], [3.974, 1.624, 20.233], [4.181, 2.918, 23.809], [9.358, 4.146, 19.832], [4.186, 6.798, 22.336], [9.432, 0.434, 22.048], [5.853, 8.422, 15.536], [4.18, 5.362, 23.868], [4.503, 0.897, 16.229], [2.426, 2.958, 21.857], [0.686, 5.358, 23.872], [9.428, 8.212, 21.856], [5.934, 0.435, 22.045], [2.816, 5.564, 18.496], [7.336, 3.063, 14.858], [5.635, 5.921, 17.616], [2.4, 0.481, 19.484], [7.361, 7.114, 20.174], [7.277, 4.202, 19.959], [5.935, 9.463, 23.434], [5.928, 2.962, 21.854], [6.008, 2.411, 19.588], [7.681, 5.363, 23.872], [7.481, 7.374, 16.542], [9.456, 10.851, 17.502], [0.676, 2.916, 23.812], [9.43, 4.213, 23.446], [2.5, 7.462, 19.411], [5.934, 5.682, 22.052], [0.264, 9.503, 19.3], [7.682, 6.802, 22.342], [2.39, 2.399, 18.401], [4.678, 4.08, 19.707], [2.436, 9.46, 23.435], [0.686, 6.796, 22.34], [6.227, 9.08, 19.879], [0.803, 4.322, 20.171], [2.442, 8.207, 21.85], [7.675, 2.92, 23.815], [4.19, 8.169, 23.808], [9.434, 5.686, 22.06], [9.428, 0.64, 19.539], [4.182, 1.549, 22.334], [8.352, 2.027, 16.866], [7.694, 1.528, 20.318], [4.406, 6.909, 20.217], [6.346, 8.569, 17.946], [0.691, 8.166, 23.806], [8.138, 9.507, 19.878], [2.434, 5.68, 22.05], [9.433, 9.465, 23.44], [0.715, 1.337, 20.281], [3.54, 3.658, 16.435], [0.684, 10.607, 23.865], [5.835, 1.733, 14.673], [2.612, 3.819, 19.759], [6.685, 2.639, 17.763], [2.43, 0.432, 22.046], [0.681, 1.548, 22.339], [2.432, 4.212, 23.442], [3.23, 9.298, 14.347], [5.935, 8.211, 21.85], [3.954, 5.394, 16.96], [4.354, 2.846, 13.895], [0.388, 9.309, 17.193], [2.894, 1.916, 16.534], [9.304, 4.796, 13.868], [0.404, 8.435, 12.697], [0.519, 9.442, 15.309], [1.911, 10.704, 17.486], [9.24, 8.137, 17.567], [9.012, 0.183, 14.056], [0.634, 2.937, 12.036], [5.876, 10.256, 17.142], [6.794, 1.66, 11.062], [9.669, 3.795, 12.463], [8.574, 8.05, 15.105], [5.312, 7.534, 12.837], [9.249, 9.018, 13.671], [3.398, 9.271, 19.456], [9.216, 5.846, 18.9], [1.721, 10.384, 14.219], [1.824, 1.536, 15.134], [5.768, 10.835, 18.91], [4.438, 7.914, 14.479], [3.786, 6.482, 15.45]]}, "run_times": ["melt and quench of 2 cells with the learned potential PET-MAD, 64 runs (168 atoms): 3,096 to 5,842 s each on 4 vCPUs (AMD EPYC, Intel Xeon).", "r²SCAN relaxation, 127 runs (168 atoms): 116 to 860 s each on 16 vCPUs (AMD EPYC, Intel Xeon).", "HSE06 single point, 4 runs (168 atoms): 423 to 811 s each on 16 vCPUs (AMD EPYC, Intel Xeon)."]}